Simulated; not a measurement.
{"formula": "SrCl2", "space_group": "Fm-3m", "property": "the elastic constants, and the bulk, shear and Young's moduli, in a hybrid", "method": {"name": "small strains in a hybrid, starting from the crystal as relaxed in PBE0", "program": "dft", "run_in": "PBE0", "as_run": ["The DFT code strained the relaxed crystal in PBE0. Its stresses are corrected for a coarse k-mesh by runs of r²SCAN."], "in_general": "The crystal is strained slightly along each independent direction, in the hybrid that relaxed it and its own magnetic order. Each cell's atoms are relaxed on a coarse k-mesh, and r²SCAN's change of stress on a fine one corrects for that, except in a magnetic or correlated insulator, or where a strain nearly closes r²SCAN's gap. The moduli are Hill's means at 0 K. The DFT code relaxes the crystal and each strained cell's atoms, and gives the stresses. Our own scripts combine them and fit the constants."}, "notes": ["The DFT code strained the relaxed crystal in PBE0. Its stresses are corrected for a coarse k-mesh by runs of r²SCAN."], "structure": {"cell": {"a": 7.003}, "sites": [["Sr", "4a", 0, 0, 0], ["Cl", "8c", 0.25, 0.25, 0.25]], "relaxed_in": "PBE0", "starting_structure": "a measured one from the Crystallography Open Database"}, "values": {"bulk_modulus_in_GPa": 36, "shear_modulus_in_GPa": 14, "Young's_modulus_in_GPa": 38}, "notes_on_the_results": {"notes": ["Elastic constants in GPa (atoms relaxed under strains of about 1%): C₁₁ = 70.9, C₁₂ = 18.3, C₄₄ = 9.4.", "A polycrystal, by Hill's mean: bulk modulus 35.8 GPa, shear modulus 14.4 GPa, Young's modulus 38.2 GPa, Poisson's ratio 0.32.", "Held at the hybrid's lattice and not its own, and with its atoms relaxed, r²SCAN gives a bulk modulus of 37.0 GPa and a shear modulus of 15.0 GPa."]}, "run_times": {"this_calculation": ["r²SCAN relaxation in a fixed cell for the elastic constants, 3 runs (3 atoms, 6×6×6 k-mesh): from 2 s (1 step) to 6 s (3 steps) on 4 vCPUs (AMD EPYC), summing to 12 s.", "PBE0 relaxation in a fixed cell for the elastic constants, 2 runs (3 atoms, 4×4×4 k-mesh, 2 steps): 5 to 11 s each on 16 vCPUs (AMD EPYC).", "r²SCAN single point for the elastic constants, 4 runs (3 atoms): from 1 s (4×4×4 k-mesh) to 2 s (6×6×6 k-mesh) on 4 vCPUs (AMD EPYC), summing to 6 s.", "Together these used 5.5 vCPU-minutes."]}}